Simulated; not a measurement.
{"fragment": "RuO", "formula": "RuO", "face": "RuAl(100)", "about": "Part of a network of reactions for the thermal atomic layer deposition of RuAl on itself. The slab was cut from the crystal at rev-vdW-DF2's lattice (a = 2.993 Å), and is 8.8 Å thick, with its lowest 57% of atoms held and Al outermost. In rev-vdW-DF2 it had the lowest surface energy of 8 endings of 5 low-index faces that aren't polar, each in its smallest cell, at chemical potentials midway between those of the film's equilibria with its two neighbouring solids. In rev-vdW-DF2's tests of this slab with Cl, CO and an adatom, a finer k-mesh than the energies' moved an energy of adsorption by up to 0.02 eV (0.9%), a wider cell (where the site was the same) by 0.02 eV (0.9%), and more held layers by 0.02 eV (1.2%), where the percentages are of those energies' mean size.", "method": "Plane-wave PAW DFT. rev-vdW-DF2 made the structures and vibrations, from starts that learned potentials proposed, and r²SCAN+rVV10, optB88-vdW and RPBE are single points on those structures. optB88-vdW is close kin to rev-vdW-DF2, so their agreement shows little, and RPBE has no dispersion, so it binds large fragments too weakly. A star marks what is adsorbed. Each fragment is alone in its cell on a clean face, where a film that grows is crowded and rough. Energies are electronic, with no zero-point energy unless they say so. The slab is Al48Ru36, with its lowest 48 atoms held, in a cell of 1.07 nm² by 25 Å, with a dipole correction. Its k-mesh is 2×2 shifted for structures and 3×3 for energies, which are extrapolated from a Gaussian smearing of 0.2 eV. Each energy had a search for lower electronic states. rev-vdW-DF2's also tested for a magnet, and the other methods have spin only where it found one. Free molecules and solids were relaxed in rev-vdW-DF2 too, in cells and meshes of their own, and each method has one cutoff for them and the slab. Atoms count as bonded within 1.22 times the sum of their covalent radii plus 0.1 Å, and hollows of different stacking aren't told apart. Wavenumbers are with the slab held still, so by the reduced mass the stretch of a bond to one of its atoms is too low, by up to about half where that atom is much the lighter.", "search": "The learned potential PET-MAD relaxed 40 starts, which were made by docking it at random sites. It then tried 16 changes to the lowest. Another learned potential relaxed 48 more starts. DFT relaxed 3 of the proposed structures.", "known_errors": ["Against 9 binding energies of H, O and small molecules on Ru, Rh and Ir, derived from measurements, the mean absolute error was 0.33 eV (29% of the mean size) in rev-vdW-DF2, 0.49 (43%) in r²SCAN+rVV10, 0.33 (29%) in optB88-vdW and 0.29 (25%) in RPBE. In rev-vdW-DF2, all of them were too strong. RPBE's error is mostly that of NH₃ and two alkanes, which it binds too weakly or not at all. In rev-vdW-DF2, 7 differences between them of over 0.2 eV (0.61 on average) were 25% off, and 100% had the right sign. So rev-vdW-DF2 missed our pass mark (0.2 eV and 25%, with differences under 50% off and 85% right in sign). Trends between faces are barely tested. No measured case had a halogen, a precursor or a large ligand, or was on Mo or a compound.", "In all 26 whole reactions that were checked against tabulated enthalpies (of metal halides, carbonyls and RuO₄), all four methods put the way from the gaseous precursor to the film too far uphill, by a mean 1.6 to 1.9 eV a molecule (47% to 57% of the mean size). Their spread doesn't show this error, and how it's shared among the steps is unknown.", "A random 75 early fragments were searched again, about three times as hard and from another seed. In rev-vdW-DF2 that found a state over 0.1 eV lower (3% of a mean formation energy) in 6 of them, by at most 0.8 eV. The larger ones among them had had about 50 to 65 starts on PET-MAD, where later ones have 112."], "first_starts_that_became_something_else_on_PET-MAD": {"Ru* + O*": 1}, "formation_energy_eV": {"reaction": "Ru(solid) + H2O(g) → RuO* + H2(g)", "rev-vdW-DF2": 0.86, "r²SCAN+rVV10": 1.09, "optB88-vdW": 0.58, "RPBE": 0.85, "range": "0.51 eV, 60% of their mean size (0.51 eV without RPBE)", "signs": "agree"}, "in_rev-vdW-DF2": {"bonded": "Ru to 4 Al and 1 Ru; O to 2 Al", "bonds_to_the_slab_Å": {"Ru1–Al(s)": [2.36, 2.36, 2.7, 2.7], "Ru1–Ru(s)": [2.89], "O2–Al(s)": [1.91, 1.91]}, "own_bonds_Å": {"Ru1–O2": 2.0}, "bader_charge_e": -2.54, "bader_charges_e": {"Ru1": -1.1, "O2": -1.43}, "work_function_eV": {"clean": 3.36, "with_it": 3.85}, "d_band_centre_of_the_bonded_atoms_when_clean_eV": -1.24, "largest_move_of_a_slab_atom_Å": 0.22, "wavenumbers_cm-1": "103 169 170 314 367 503", "poses_and_their_eV_above_it_on_the_structures_mesh": [["Ru to 4 Al and 1 Ru; O to 2 Al", 0.0], ["Ru to 4 Al and 1 Ru; O to 1 Al", 0.41]], "structure_Å": "Ru1 0.00 0.00 1.49; O2 1.66 -1.11 1.50; Ru(s) 0.35 -0.23 -1.37; Al(s) 0.84 -2.19 0.17; Al(s) 0.02 1.90 0.10; Al(s) 2.35 0.06 0.17; Al(s) -1.75 -0.75 0.10"}, "run_times": ["a search for a fragment's poses with the learned potential PET-MAD (86 atoms): 141 s on 16 vCPUs (AMD EPYC).", "relaxations with a learned potential, and not DFT (86 atoms): 5 s on one shared H100.", "rev-vdW-DF2 relaxation of a slab, 4 runs (84 to 86 atoms): 28 to 200 s each on 16 vCPUs (AMD EPYC, Intel Xeon).", "rev-vdW-DF2 single point on a slab, with a search for lower electronic states, 3 runs (84 to 86 atoms): 19 to 276 s each on 16 vCPUs (AMD EPYC).", "r²SCAN+rVV10 single point on a slab, with a search for lower electronic states, 2 runs (84 to 86 atoms): 89 to 121 s each on 16 vCPUs (AMD EPYC).", "optB88-vdW single point on a slab, with a search for lower electronic states, 2 runs (84 to 86 atoms): 42 to 52 s each on 16 vCPUs (AMD EPYC).", "RPBE single point on a slab, with a search for lower electronic states, 2 runs (84 to 86 atoms): 21 to 36 s each on 16 vCPUs (AMD EPYC).", "rev-vdW-DF2 force constants of an adsorbate by finite differences in the DFT code (86 atoms): 164 s on 16 vCPUs (AMD EPYC)."]}